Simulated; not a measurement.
{"formula": "LaCoGa3", "space_group": "I4mm", "property": "electric field gradients and quadrupole couplings", "method": {"name": "r²SCAN", "program": "dft", "known_error": "In our tests on 74 crystals, none a known magnet or with a U, 83 quadrupole couplings lay typically 10% from the measured ones, but small ones can be far off, and in four salts with nearly degenerate d orbitals Fe's Mössbauer splittings were mostly 1.6 to 3 times too large."}, "notes": ["The gradients are for atoms at rest. Vzz is the tensor's principal value of largest size. A coupling is the size of eQVzz/h, for the isotope's tabulated quadrupole moment Q (Stone, IAEA, INDC(NDS)-0833, 2021). A site's number counts its element's sites in the structure's order.", "The gradients are those of the magnetic state, whose order, uneven filling of the orbitals or slight distortion can give a site a gradient or an asymmetry that the structure's symmetry forbids. Where it makes a site's atoms differ, the largest is given. An NQR line leaves out the hyperfine field of that order, which would split it.", "The remaining notes are on the crystal's structure and ground state.", "r²SCAN puts the magnetic metals Cr, Fe and Co too low in energy beside many of their compounds, so one that has been made can seem unstable, most of all where that element is among its competing phases.", "r²SCAN can give a metal moments that are too large, or that the real one lacks, and can choose the wrong order."], "caution": "Some of these results are doubtful; see the notes after them.", "structure": {"cell": {"a": 4.232, "c": 10.589}, "sites": [["La", "2a", 0, 0, 0], ["Co", "2a", 0, 0, 0.3763], ["Ga", "2a", 0, 0, 0.6042], ["Ga", "4b", 0, 0.5, 0.2591]], "relaxed_in": "r²SCAN", "starting_structure": "a calculated one from the Open Quantum Materials Database"}, "values": {"sites": {"La": {"Vzz_1e21_V_per_m2": 7.86, "asymmetry": 0.01, "isotope": "139La", "quadrupole_coupling_size_MHz": 39.1, "highest_NQR_line_MHz": 8.39}, "Co": {"Vzz_1e21_V_per_m2": 2.21, "asymmetry": 0.22, "isotope": "59Co", "quadrupole_coupling_size_MHz": 22.4, "highest_NQR_line_MHz": 4.78}, "Ga1": {"Vzz_1e21_V_per_m2": -3.43, "asymmetry": 0.07, "Vzz_axis": "along c (towards a neighbouring Co)", "isotope": "69Ga", "quadrupole_coupling_size_MHz": 14.2, "highest_NQR_line_MHz": 7.1}, "Ga2": {"Vzz_1e21_V_per_m2": 7.11, "asymmetry": 0.66, "Vzz_axis": "at right angles to c", "isotope": "69Ga", "quadrupole_coupling_size_MHz": 29.4, "highest_NQR_line_MHz": 15.7}}}, "ground_state": {"method": "r²SCAN", "program": "dft", "energy_above_hull_meV_per_atom": 66, "magnetic_order": "antiferromagnetic"}, "notes_on_the_results": {"notes": ["By Löwdin's projections, Ga1's p orbital along the axis of Vzz holds 0.80 electrons, and the two across it 0.73 each on average; Ga2's p orbital along the axis of Vzz holds 0.62 electrons, and the two across it 0.79 each on average. These counts move charge from anions to cations, so they compare only between sites with like neighbours, and to about 0.03 electron. In our tests an imbalance of under 0.2 electron followed the gradient poorly.", "At La and Co, a coarser mesh of k-points may change the gradient by up to a quarter, or by 0.04 × 10²¹ V/m² where it is small.", "The remaining notes are on the crystal's structure and ground state.", "Against the structure on which the magnetic orders were first compared, the lowest one's relaxation shifts atoms by up to 0.06 Å."]}, "run_times": {"this_property": ["r²SCAN single point with electric field gradients, 2 runs (10 atoms, spin-polarised): 73 s (972 k-points) and 3.5 min (2,160 k-points) on 16 vCPUs (AMD EPYC).", "r²SCAN single point (10 atoms, 560 k-points, spin-polarised): 80 s on 16 vCPUs (AMD EPYC).", "Together these used 97 vCPU-minutes."]}}